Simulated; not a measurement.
{"formula": "ZrFe12", "space_group": "I4/mmm", "property": "relaxed structure and formation energy", "method": {"name": "r²SCAN", "program": "dft", "known_error": "On magnetic metals in our tests, it missed measured formation enthalpies by 0.08 eV per atom and volumes by 2% on average. Its competing phases and elements may have used any of our builds. Put on one zero, their energies agreed within 0.13 meV per atom in nine of ten, but about one magnetic run in fifty ended in another state."}, "notes": ["A learned potential took the relaxation's first steps, and DFT finished it. No distortion of lower symmetry was looked for, except any that an order of spins or orbitals brings, so the crystal may be unstable against one.", "The hull is built from a list of measured and predicted phases of these elements, in the same method. Most of those were relaxed by a learned potential and then loosely by DFT, which in a few left the potential's cell as it was.", "In our tests the cohesive energies of 22 transition metals missed by 0.4 eV per atom on average, and a compound carries its elements' errors in proportion.", "The states at the Fermi level are averaged over about 0.1 eV.", "A label such as Fe1 counts that element's sites, in the structure's order.", "The formation energy is relative to ω-Zr (lower in r²SCAN than its usual form) and ferromagnetic bcc Fe.", "Our list of phases has no other structure of this formula, so none was compared.", "r²SCAN puts the magnetic metals Cr, Fe and Co too low in energy beside many of their compounds, so one that has been made can seem unstable, most of all where that element is among its competing phases. In our tests, the formation energies of CoSb, Co₂P, Zr₂Co, HfCo₂, FeGe, FeSi and Cr₃Si lay about 0.1 to 0.2 eV per atom above measured ones, but those of Pt's alloys with Cr or Fe (CrPt₃, FePt, FePt₃ and Fe₃Pt) lay about as far below.", "r²SCAN can give a metal moments that are too large, or that the real one lacks, and can choose the wrong order."], "structure": {"cell": {"a": 8.355, "c": 4.761}, "sites": [["Zr", "2a", 0, 0, 0], ["Fe", "8f", 0.25, 0.25, 0.25], ["Fe", "8i", 0.3572, 0, 0], ["Fe", "8j", 0.2837, 0.5, 0]], "relaxed_in": "r²SCAN", "before_relaxation": {"source": "a guess, made by putting other elements into a known structure and scaling its cell", "space_group": "I4/mmm", "cell": {"a": 8.219, "c": 4.734}, "sites": [["Zr", "2a", 0, 0, 0], ["Fe", "8f", 0.25, 0.25, 0.25], ["Fe", "8i", 0.3514, 0, 0], ["Fe", "8j", 0.2835, 0.5, 0]]}}, "values": {"formation_energy_eV_per_atom": -0.001, "energy_above_hull_meV_per_atom": 51, "cohesive_energy_eV_per_atom": 4.74, "band_gap_eV": 0.0, "states_at_fermi_level_per_eV_per_atom": 0.54, "unenhanced_sommerfeld_coefficient_mJ_per_K2_per_mol_of_atoms": 1.28, "density_g_per_cm3": 7.61, "volume_Å3_per_atom": 12.78, "magnetic_order": "ferrimagnetic", "kind_of_order_is_decided_in_this_method": true, "net_moment_μB_per_formula_unit": 30.0, "dimensions_of_bonding": 3, "is_polar": false, "nearest_neighbours_Å": {"Fe–Fe": 2.38, "Zr–Fe": 2.98}, "neighbours": {"Zr": "20 Fe (4 at 2.98, 8 at 2.99 and 8 at 3.18 Å)", "Fe1": "10 Fe (2 at 2.38, 4 at 2.42 and 4 at 2.57 Å) and 2 Zr at 3.18 Å [icosahedron]", "Fe2": "13 Fe at 2.39 to 2.92 Å and 1 Zr at 2.98 Å", "Fe3": "10 Fe at 2.42 to 2.66 Å and 2 Zr at 2.99 Å [distorted icosahedron]"}, "lowest_mixture_of_other_formulas": [{"formula": "Fe", "share_of_atoms": 0.538}, {"formula": "ZrFe5", "space_group": "F-43m", "share_of_atoms": 0.462, "formation_energy_eV_per_atom": -0.113, "structure_is_by_analogy": true}], "energy_above_that_mixture_meV_per_atom": 51}, "run_times": {"relaxation_and_ground_state": ["The learned potential PET-OMat, first guess at the structure, which DFT may not use (13 atoms): 7 s on 4 vCPUs (AMD EPYC).", "r²SCAN single point, 2 runs (13 atoms, spin-polarised): 31 s (81 k-points) and 43 s (180 k-points, light settings) on 4 vCPUs (AMD EPYC).", "r²SCAN relaxation, 4 runs (spin-polarised): from 15 s (13 atoms, 256 k-points, 6 steps) to 57 s (26 atoms, 128 k-points, 9 steps) on 16 vCPUs (AMD EPYC), summing to 2.0 min.", "r²SCAN single point, 7 runs (13 atoms, 180 k-points, light settings): from 11 s to 74 s (spin-polarised) on 4 vCPUs, summing to 4.0 min.", "r²SCAN single point, 17 runs (spin-polarised): from 10 s (13 atoms, 180 k-points, light settings) to 66 s (13 atoms, 648 k-points) on 16 vCPUs, summing to 6.7 min.", "r²SCAN single point with band energies (13 atoms, 648 k-points, bands at 140 k-points, spin-polarised): 18 s on 16 vCPUs (AMD EPYC).", "Together these used 2.7 vCPU-hours."]}}